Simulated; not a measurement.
{"title": "First ligand exchange, on hydroxylated monoclinic ZrO₂(001), with 7.5 bridging OH per nm²: Ti(NMe₂)₄ binds at O–H and loses NMe₂ as HNMe₂", "sort": "first ligand exchange", "process": "Steps of this sort occur in a precursor's half-cycle of atomic layer deposition. These molecules and this surface are one of many combinations that were calculated for comparison, and need not be a working process.", "equation": "O–H* + Ti(NMe₂)₄ → O–Ti(NMe₂)₃* + HNMe₂", "notation": "A star marks what is bound to the surface. NMe₂ is dimethylamido.", "surface": "hydroxylated monoclinic ZrO₂(001), with 7.5 bridging OH per nm²", "molecules": ["Ti(NMe₂)₄, tetrakis(dimethylamido)titanium (TDMAT)", "HNMe₂, dimethylamine"], "series": [{"series": "on several surfaces: Ti(NMe₂)₄ binds at X–H and loses NMe₂ as HNMe₂", "what_changes": "the surface", "here": "hydroxylated monoclinic ZrO₂(001), with 7.5 bridging OH per nm²"}, {"series": "on hydroxylated monoclinic ZrO₂(001), with 7.5 bridging OH per nm²: M(NMe₂)₄ binds at O–H and loses NMe₂ as HNMe₂", "what_changes": "the central atom M", "here": "Ti"}, {"series": "on hydroxylated monoclinic ZrO₂(001), with 7.5 bridging OH per nm²: TiL₄ binds at O–H and loses L as HL", "what_changes": "the ligand L", "here": "NMe₂"}], "method": {"slab": "The slab was cut from the bulk crystal, with 4 trilayers, of which the lowest is held. Water was split on it, at places that were sought with the learned potential PET-MAD and ranked in r²SCAN+rVV10. Its back has the same ending, which is held too. The cell has r²SCAN+rVV10's own lattice constants. For this record DFT relaxed all but the 36 held atoms of the slab's 120 (Zr₃₂H₁₆O₇₂), in a periodic cell of 10.26 by 10.46 Å at 90° (1.07 nm²) that is 30 Å high. Any DFT that went into making the slab beforehand, as for its lattice constants, was done in our DFT code, another plane-wave PAW code.", "dft": "Plane-wave PAW DFT in VASP 6.6.1, with a cutoff of 500 eV, the Γ point alone, Gaussian smearing of 0.01 eV and a dipole correction. Each gas is one molecule in a box, at the same cutoff. The PAW datasets are VASP's C_GW_new, H_GW, N_GW_new, O_GW_new, Ti_sv_GW and Zr_sv_GW, whose projectors are applied in real space on slabs. Structures were converged on r²SCAN+rVV10's own forces, to 0.03 eV/Å unless a doubt says otherwise, by our optimiser, in which a learned potential only chooses the next point. Each energy is then a single point from a fresh start, with its total moment held at a whole number. Where a closed shell on a slab had orbitals that polarise easily, or a narrow gap, a start with opposed moments was tried too, and a triplet if that won, if the gap was narrow or, in r²SCAN+rVV10, if one atom had filled and empty levels close together. A molecule with a small gap was tried at other total moments. Other methods began from r²SCAN+rVV10's moments, and on a slab kept an open shell's total. The lowest state is given, and that search can miss a lower one. The values in HSE06-D3(BJ), rev-vdW-DF2 and RPBE are such single points on r²SCAN+rVV10's structures, and not those methods' own minima or saddles. RPBE has no dispersion term, so can put a state that dispersion binds, as it does a large adsorbed molecule, far too high. Short launches in RPBE start each run, seed its spins, and print the charges of r²SCAN+rVV10's orbitals, which they then hold still. Their energies and forces, of which VASP can warn, aren't used.", "search": "Paths were searched with the potential PET-MAD (PET-MAD-S 1.6, learned from r²SCAN without spin), with D3(BJ) added. From 28 choices of reacting atoms it relaxed 224 poses with the bonds half made, tried to climb from 33 of them to saddles, and drove the bonds from 20 other starts, and found 27 paths, repeats included. The choices were of these sorts: at an OH bonded to two Zr, with that group's own hydrogen; at an OH bonded to two Zr, with the proton of a neighbour, an OH bonded to two Zr; at an O atom bonded to two Zr, with the proton of a neighbour, an OH bonded to two Zr; at an OH bonded to two Zr, with that group's own hydrogen, from a start that also touches an OH bonded to two Zr; at an OH bonded to two Zr, with that group's own hydrogen, from a start that also touches an O atom bonded to two Zr. A second learned potential made 192 further searches for saddles and relaxed 200 poses of the adsorbed gas. 4 of the lowest paths were then tried in DFT. The record gives one that runs downhill from the gas if there is one, and otherwise the lowest, preferring those without side reactions. A lower path, or another reaction altogether, may exist. Any barrier between the gas and the path's start wasn't searched for in DFT.", "zero_point_terms": "They are harmonic, from the vibrations of 19 atoms at and around the reacting bonds, with all the others held. Each is for r²SCAN+rVV10's own states, and needn't suit a method whose value is between others. None is given for a value whose free molecule isn't wholly among those atoms. DFT's are from central differences of 0.03 Å, which soften the turning of an X–H, so that a free H₂'s or HF's reads up to about 200i cm⁻¹. "}, "known_errors": ["This sort of step missed our check against measurements. Against 4 measured apparent activation energies, of silanes with silica's OH and of water with Al–CH₃, with zero-point terms added, r²SCAN+rVV10 was off by 0.27 eV on average (31% of their mean size), and too low in 2. On the same structures the error was 0.26 eV (30%) in HSE06-D3(BJ), 0.28 eV (33%) in rev-vdW-DF2, 0.48 eV (56%) in RPBE. Of 5 differences over 0.3 eV between those cases, r²SCAN+rVV10 had the right sign in 3, and was off by 0.45 eV (55%) on average. One reference was measured in supercritical CO₂, and one is our slope through two measured rates. No barrier of a metal precursor, or on a nitride, was checked. As a rough test of energies, one molecule's ligand exchanges in r²SCAN+rVV10 released this share of a whole cycle's measured heat, which includes the film's condensation: 72% for Al₂O₃. These checks, and any counts of repeated searches, are from calculations in our DFT code, another code. On our DFT code's structures for 81 cases, VASP's barriers and energies differed from that code's by a mean 0.016 eV in r²SCAN+rVV10 (1.4% of their mean size), by 0.009 eV or less in HSE06-D3(BJ) and RPBE (under 1%), and by 0.031 eV in rev-vdW-DF2 (3%). In the 38 quickest of 64 cases that were repeated whole, r²SCAN+rVV10's values differed by a median 0.013 eV (1%). But three of those searches ended with another path or site, and had values up to fourfold, or 1.5 eV, apart.", "In 97 random steps of this kind, searched with one potential, a second search with twice the tries found a path more than 0.1 eV lower, or one with no barrier, in 16, where barriers averaged 0.9 eV. Three slower ones hadn't ended, and neither search can find a mechanism that wasn't among its routes.", "In our DFT code, a finer k-mesh moved barriers and reaction energies by under 0.01 eV on average (under 1%), and by 0.17 eV at most.", "Energies are electronic ones, extrapolated to no smearing, with no zero-point, thermal or entropy terms and no spin–orbit coupling. They hold for this slab and coverage, and the slab's size wasn't varied for this case."], "doubts": ["Some of these results are doubtful; see the notes after them."], "reacting_bonds": {"site_and_mechanism": "at an O atom bonded to two Zr, with the proton of a neighbour, an OH bonded to two Zr", "bonds_to_form": ["H120–N132", "Ti121–O106"], "bonds_to_break": ["O116–H120"], "bonds_free_to_break_or_stay": ["Ti121–N132"]}, "outcome": "No barrier was found along this path. DFT followed it downhill to the reacted state. It starts 0.05 eV below the reactants apart, with the gas's nearest atom 2.5 Å from one of the surface's. The gas can also stay whole, as the adsorbed complex, and the barrier from that is unknown. The path's largest rise is from the path's end to the products apart.", "values": [{"quantity": "barrier from the path's start to its end", "definition": "No saddle was found, in r²SCAN+rVV10. The other methods didn't test that.", "eV": {"r²SCAN+rVV10": 0.0}}, {"quantity": "largest rise", "definition": "Each method's own largest rise from one state to a later one, between the reactants and the products, among the states that it calculated, but for the adsorbed complex. In r²SCAN+rVV10 it's from the path's end to the products apart.", "eV": {"r²SCAN+rVV10": 0.46, "HSE06-D3(BJ)": 0.29, "rev-vdW-DF2": 0.35, "RPBE": 1.57}, "agreement": "The slab's 3 methods with dispersion span 0.17 eV, or 37% of r²SCAN+rVV10's value.", "zero_point_term_to_add_eV": {"r²SCAN+rVV10": -0.06}}, {"quantity": "adsorption energy", "definition": "The energy of the adsorbed complex less that of the reactants apart. It's negative where the gas binds, before it reacts. Only places near the reacting sites were searched.", "eV": {"r²SCAN+rVV10": -1.54, "HSE06-D3(BJ)": -1.62, "rev-vdW-DF2": -1.19, "RPBE": 1.84}, "agreement": "The slab's 3 methods with dispersion agree on the sign, and span 0.43 eV, or 28% of r²SCAN+rVV10's value. RPBE, without dispersion, has the opposite sign to r²SCAN+rVV10."}, {"quantity": "reaction energy", "definition": "The energy of the products apart less that of the reactants apart. It's negative where the step releases energy. The surface after was relaxed from this path's end, and may not be in its lowest form.", "eV": {"r²SCAN+rVV10": -1.33, "HSE06-D3(BJ)": -1.56, "rev-vdW-DF2": -1.08, "RPBE": 0.73}, "agreement": "The slab's 3 methods with dispersion agree on the sign, and span 0.48 eV, or 36% of r²SCAN+rVV10's value. RPBE, without dispersion, has the opposite sign to r²SCAN+rVV10."}, {"quantity": "reaction energy to the lowest product found", "definition": "The same equation's energy, to the lowest product of a separate search over sites and conformers, which a learned potential proposed and DFT relaxed. No path to that product was calculated. This case's series take this value. Its route or site, before it relaxed: at an OH bonded to two Zr, with that group's own hydrogen. In it O103 is bonded to Ti121, Zr94 and Zr99; Ti121 is bonded to N132, N141, O103, N150, O114 and O105.", "eV": {"r²SCAN+rVV10": -2.18, "HSE06-D3(BJ)": -2.32, "rev-vdW-DF2": -1.82, "RPBE": 0.31}, "agreement": "The slab's 3 methods with dispersion agree on the sign, and span 0.50 eV, or 23% of r²SCAN+rVV10's value. RPBE, without dispersion, has the opposite sign to r²SCAN+rVV10."}, {"quantity": "reaction energy before anything leaves", "definition": "The energy of the path's end less that of the reactants apart.", "eV": {"r²SCAN+rVV10": -1.79, "HSE06-D3(BJ)": -1.85, "rev-vdW-DF2": -1.43, "RPBE": 1.57}, "agreement": "The slab's 3 methods with dispersion agree on the sign, and span 0.42 eV, or 23% of r²SCAN+rVV10's value. RPBE, without dispersion, has the opposite sign to r²SCAN+rVV10."}, {"quantity": "desorption energy of what leaves", "definition": "The energy of the products apart less that of the path's end. It includes the surface's relaxation afterwards, and no barrier to it was searched for.", "eV": {"r²SCAN+rVV10": 0.46, "HSE06-D3(BJ)": 0.29, "rev-vdW-DF2": 0.35, "RPBE": -0.84}, "agreement": "The slab's 3 methods with dispersion agree on the sign, and span 0.17 eV, or 37% of r²SCAN+rVV10's value. RPBE, without dispersion, has the opposite sign to r²SCAN+rVV10.", "zero_point_term_to_add_eV": {"r²SCAN+rVV10": -0.06}}], "notes": ["HSE06-D3(BJ)'s exact exchange is on VASP's coarser grid (PRECFOCK = Fast). "], "states": {"about": "All of these are r²SCAN+rVV10's, unless a key names another method. An atom's number is its place in the cell, and a bonded neighbour is any atom within about 1.3 times the sum of the covalent radii, which at a saddle can be a mere contact. Energies count from the surface before the step, with any arriving gas far away. Stiff vibrations are the harmonic ones above 1300 cm⁻¹, of the atoms around the reacting bonds alone. A slab's gap and edges are those of the whole thin slab at its k-points, surface states and underside included, so they aren't the material's own. Where a molecule has no bound empty level, its LUMO is a state of its box. The dipole is the whole cell's, and is positive where its positive end is on top. Bader's charges are from VASP's smooth valence density, in basins that critic2 found, and in tests lay up to 0.23 e from those of our DFT code (about 6% of Si's, and 10% of H's). ", "in_order": [{"state": "the surface before the step", "is": "a minimum", "lengths_Å": {"O116–H120": 0.96}, "stiff_vibrations_per_cm": [3811], "bonded_neighbours_Å": {"O106": "Zr100 1.96, Zr96 2.02", "O116": "H120 0.96, Zr99 2.16, Zr96 2.22", "H120": "O116 0.96"}, "bader_charges_e": {"O106": -1.24, "O116": -1.34, "H120": 0.66}, "gap_eV": {"r²SCAN+rVV10": 4.4, "HSE06-D3(BJ)": 5.52}, "band_edges_from_the_vacuum_eV": {"r²SCAN+rVV10": {"highest_filled": -7.09, "lowest_empty": -2.7}, "HSE06-D3(BJ)": {"highest_filled": -7.86, "lowest_empty": -2.33}}, "dipole_e_Å": -0.02}, {"state": "the arriving gas", "is": "a molecule of TiC₈H₂₄N₄", "lengths_Å": {"Ti121–N132": 1.91}, "bonded_neighbours_Å": {"Ti121": "N150 1.91, N123 1.91, N132 1.91, N141 1.91", "N132": "C131 1.44, C133 1.45, Ti121 1.91"}, "bader_charges_e": {"Ti121": 2.04, "N132": -1.26}, "homo_lumo_gap_eV": {"r²SCAN+rVV10": 3.45, "HSE06-D3(BJ)": 4.54}}, {"state": "the adsorbed complex", "is": "a minimum off the path, the lowest that was found with the gas whole, which may lie at another site", "energy_eV": -1.54, "lengths_Å": {"Ti121–N132": 1.97, "Ti121–O108": 2.13, "N141–Zr98": 2.45}, "bonded_neighbours_Å": {"Zr98": "O91 2.10, O108 2.12, O113 2.13, O101 2.15, O85 2.16, O82 2.25, N141 2.45", "O108": "Zr98 2.12, Zr94 2.15, Ti121 2.13", "Ti121": "N123 1.95, N132 1.97, N150 2.02, N141 2.03, O108 2.13", "N132": "C131 1.44, C133 1.46, Ti121 1.97", "N141": "C140 1.47, C142 1.48, Ti121 2.03, Zr98 2.45"}, "bader_charges_e": {"Zr98": 2.66, "O108": -1.32, "Ti121": 2.11, "N132": -1.2, "N141": -1.25, "sum over the atoms from the gas": 0.14}, "gap_eV": {"r²SCAN+rVV10": 2.38, "HSE06-D3(BJ)": 3.49}, "dipole_e_Å": 0.44, "other_bonds_since_the_reactants": "Zr98–N141 and O108–Ti121 formed"}, {"state": "the path's start", "is": "no minimum, but the point from which DFT's free relaxation began, as the potential's search placed it", "energy_eV": -0.05, "lengths_Å": {"H120–N132": 3.58, "Ti121–O106": 4.38, "O116–H120": 0.96, "Ti121–N132": 1.92}}, {"state": "the path's end", "is": "a minimum", "energy_eV": -1.79, "lengths_Å": {"H120–N132": 1.07, "Ti121–O106": 2.0, "O116–H120": 1.57, "Ti121–N132": 2.18}, "bonded_neighbours_Å": {"O106": "Ti121 2.00, Zr100 2.10, Zr96 2.13", "O116": "Zr99 2.01, Zr96 2.05", "H120": "N132 1.07", "Ti121": "N150 1.93, N123 2.00, N141 2.02, N132 2.18, O106 2.00", "N132": "H120 1.07, C133 1.47, C131 1.47, Ti121 2.18"}, "bader_charges_e": {"O106": -1.29, "O116": -1.26, "H120": 0.55, "Ti121": 2.12, "N132": -1.26}, "gap_eV": {"r²SCAN+rVV10": 2.81, "HSE06-D3(BJ)": 3.86}, "dipole_e_Å": 0.66, "other_bonds_since_the_reactants": "Zr100–N141 formed"}, {"state": "the surface after the step", "is": "a minimum", "lengths_Å": {"Ti121–O106": 1.8}, "bonded_neighbours_Å": {"O106": "Ti121 1.80, Zr96 2.16, Zr100 2.18", "O116": "Zr99 1.99, Zr96 2.01", "Ti121": "O106 1.80, O115 2.21, N123 1.90, N150 2.00, N141 2.04"}, "bader_charges_e": {"O106": -1.22, "O116": -1.24, "Ti121": 2.12}, "gap_eV": {"r²SCAN+rVV10": 2.68, "HSE06-D3(BJ)": 3.81}, "band_edges_from_the_vacuum_eV": {"r²SCAN+rVV10": {"highest_filled": -4.95, "lowest_empty": -2.26}, "HSE06-D3(BJ)": {"highest_filled": -5.56, "lowest_empty": -1.75}}, "dipole_e_Å": 0.52, "other_bonds_since_the_reactants": "Zr100–N141 and O115–Ti121 formed"}, {"state": "the leaving gas", "is": "a molecule of C₂H₇N", "lengths_Å": {"H120–N132": 1.01}, "bonded_neighbours_Å": {"H120": "N132 1.01", "N132": "H120 1.01, C133 1.45, C131 1.45"}, "bader_charges_e": {"H120": 0.39, "N132": -1.14}, "homo_lumo_gap_eV": {"r²SCAN+rVV10": 5.13, "HSE06-D3(BJ)": 5.61}}]}, "structures": {"about": "Positions in Å of the reacting groups and the atoms that hold them, with the vacuum along +z. The slab is periodic in its plane, so two bonded atoms may be printed a cell apart. The minima and saddles are r²SCAN+rVV10's.", "the path's start": "Zr96 6.86 2.78 15.63; Zr99 8.95 5.45 15.88; Zr100 8.94 0.23 15.89; O106 7.60 1.32 16.81; O116 8.08 3.90 17.10; H120 8.55 3.27 17.66; Ti121 7.66 1.14 21.19; C122 9.24 0.76 23.76; N123 7.99 0.86 23.06; C124 6.87 0.99 23.97; H125 9.46 1.67 24.35; H126 9.24 -0.08 24.47; H127 10.07 0.61 23.07; H128 6.78 0.11 24.63; H129 5.93 1.10 23.43; H130 6.98 1.87 24.63; C131 8.17 3.91 21.92; N132 7.41 3.04 21.04; C133 6.20 3.70 20.60; H134 7.57 4.24 22.79; H135 9.05 3.40 22.31; H136 8.51 4.81 21.39; H137 5.75 3.17 19.74; H138 6.41 4.73 20.28; H139 5.44 3.77 21.40; C140 9.82 -0.79 20.55; N141 9.38 0.60 20.51; C142 10.48 1.55 20.47; H143 9.15 -1.43 19.96; H144 9.86 -1.19 21.57; H145 10.83 -0.89 20.14; H146 10.11 2.55 20.27; H147 11.05 1.58 21.42; H148 11.21 1.28 19.70; C149 4.73 0.45 21.01; N150 6.11 0.03 20.89; C151 6.26 -1.37 21.25; H152 4.57 1.45 20.58; H153 4.05 -0.24 20.49; H154 4.39 0.47 22.06; H155 7.30 -1.68 21.21; H156 5.89 -1.56 22.27; H157 5.69 -2.02 20.58", "the path's end": "Zr96 6.87 2.87 15.59; Zr99 8.91 5.40 15.85; Zr100 8.92 0.26 16.02; O106 7.43 1.37 17.00; O116 8.06 3.92 16.89; H120 7.53 3.57 18.32; Ti121 7.67 1.07 18.96; C122 9.21 1.16 21.72; N123 8.02 0.92 20.92; C124 6.92 0.78 21.85; H125 9.06 2.01 22.41; H126 9.44 0.29 22.36; H127 10.09 1.37 21.12; H128 7.08 -0.07 22.54; H129 5.97 0.63 21.35; H130 6.82 1.67 22.50; C131 8.03 3.90 20.29; N132 7.24 3.18 19.27; C133 5.82 3.49 19.48; H134 7.72 3.59 21.29; H135 9.09 3.70 20.17; H136 7.87 4.98 20.18; H137 5.24 3.17 18.62; H138 5.67 4.57 19.59; H139 5.45 2.99 20.39; C140 10.35 -0.44 19.04; N141 9.57 0.62 18.41; C142 10.24 1.93 18.52; H143 9.90 -1.41 18.83; H144 10.40 -0.32 20.12; H145 11.37 -0.46 18.64; H146 9.69 2.70 17.97; H147 10.37 2.25 19.57; H148 11.25 1.86 18.11; C149 4.79 0.40 19.01; N150 6.14 -0.09 19.10; C151 6.22 -1.43 19.64; H152 4.72 1.23 18.29; H153 4.09 -0.38 18.67; H154 4.39 0.79 19.96; H155 7.26 -1.72 19.80; H156 5.68 -1.52 20.60; H157 5.77 -2.16 18.94"}, "notes_on_the_results": {"doubts": ["In the adsorbed complex the molecule comes within 2.9 Å of its periodic image, so the values are those of a crowded layer.", "This path's product lies 0.9 eV above the lowest that was found in r²SCAN+rVV10, so the rise to it is this path's alone, and the step's may be far lower."]}, "run_times": ["search for the step's paths with the learned potential PET-MAD and D3(BJ) (157 atoms): 10,376 s on 16 vCPUs (AMD EPYC).", "first guesses at the step's saddles with the learned potential PET-MAD and D3(BJ) (157 atoms): 883 s on 16 vCPUs (AMD EPYC).", "searches for saddles and their ends with a learned potential, and not DFT, 3 runs (157 atoms): 44 to 373 s each on one shared H100.", "turning groups about their bonds, with no energies: 3 s on 4 vCPUs (Intel Xeon).", "relaxations with a learned potential, and not DFT, 2 runs (147 to 157 atoms): 44 to 87 s each on one shared H100.", "checks of the proposed structures with the learned potential PET-MAD and D3(BJ), 2 runs (157 atoms): 76 to 623 s each on 8 vCPUs (AMD EPYC).", "r²SCAN+rVV10 relaxation in VASP, with the learned potential PET-MAD choosing the steps, 10 runs (120 to 157 atoms): 580 to 2,665 s each on 32 vCPUs (AMD EPYC, Intel Xeon).", "r²SCAN+rVV10 single point in VASP, after a rough start in RPBE, 12 runs (120 to 157 atoms): 284 to 3,031 s each on 32 vCPUs (AMD EPYC, Intel Xeon).", "r²SCAN+rVV10 relaxation of a molecule in VASP, with the learned potential PET-MAD choosing the steps, 4 runs (10 to 37 atoms): 123 to 5,798 s each on 8 vCPUs (AMD EPYC).", "r²SCAN+rVV10 single point of a molecule in VASP, after a rough start in RPBE, 3 runs (10 to 37 atoms): 139 to 748 s each on 8 vCPUs (AMD EPYC).", "r²SCAN+rVV10 search for saddles and their ends in VASP, with the learned potential PET-MAD choosing the steps (157 atoms): 10,801 s on 32 vCPUs (AMD EPYC).", "search for the lowest product with the learned potential PET-MAD and D3(BJ) (157 atoms): 750 s on 16 vCPUs (AMD EPYC).", "rev-vdW-DF2 single point in VASP, after a rough start in RPBE, 5 runs (120 to 157 atoms): 253 to 1,841 s each on 16 vCPUs (AMD EPYC, Intel Xeon).", "RPBE single point in VASP, after a rough start in RPBE, 5 runs (120 to 157 atoms): 204 to 764 s each on 16 vCPUs (AMD EPYC, Intel Xeon).", "HSE06-D3(BJ) single point in VASP, after a rough start in RPBE, 5 runs (120 to 157 atoms): 769 to 6,519 s each on 32 vCPUs (AMD EPYC, Intel Xeon).", "rev-vdW-DF2 single point of a molecule in VASP, after a rough start in RPBE, 2 runs (10 to 37 atoms): 66 to 2,376 s each on 8 vCPUs (AMD EPYC, Intel Xeon).", "RPBE single point of a molecule in VASP, after a rough start in RPBE, 2 runs (10 to 37 atoms): 33 to 480 s each on 8 vCPUs (AMD EPYC, Intel Xeon).", "HSE06-D3(BJ) single point of a molecule in VASP, after a rough start in RPBE, 2 runs (10 to 37 atoms): 47 to 142 s each on 8 vCPUs (AMD EPYC, Intel Xeon).", "r²SCAN+rVV10 force constants by finite differences in VASP, 4 runs (120 to 157 atoms): 3,053 to 16,074 s each on 32 vCPUs (AMD EPYC, Intel Xeon).", "r²SCAN+rVV10 force constants by finite differences in VASP, 2 runs (10 to 37 atoms): 1,930 to 9,841 s each on 8 vCPUs (AMD EPYC)."]}